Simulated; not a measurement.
{"film": "amorphous In–Ga–Zn oxide (In:Ga:Zn = 2:3:1)", "defect": "one H in an oxygen vacancy", "method": "Plane-wave PAW DFT in VASP 6.6.1, with the potentials In_d, Ga_d_GW, Zn, O and H, at 450 eV, in a periodic amorphous cell of about 72 metal atoms, made self-consistent at the one k-point (¼, ¼, ¼). Each run begins with a rough one in PBEsol, which in a charged cell gives a BRMIX warning, as it starts from neutral atoms. Every run is a single point at a structure that r²SCAN relaxed in our DFT code, in a cell that a learned potential had quenched. A defect's structure is a minimum from a search about one site. It needn't be the lowest there, nor its charge the stable one. The cell has one defect for about 100 O, and a uniform background cancels any charge. Its O are matched to the perfect film's by the least movement, which also names any vacant site, and a distance from the defect is from the nearest of that site and its H. r²SCAN and LAK are meta-GGAs, and HSE06 is a screened hybrid. A shift is a core electron's binding energy, as XPS sees it, less its element's mean in the perfect cell. An initial-state shift has no hole, and is that of the depth of r²SCAN's 1s level, for the metals too. A shift with the hole comes from the cost in total energy of taking an electron from one atom's O 1s, In 3d, Ga 2p or Zn 2p shell and out of the cell, while the valence electrons relax, without spin, and the atoms and the other core electrons are held. That cost less the 1s level's depth is set against its mean over eight O, or two atoms of that metal, drawn at random from the perfect cell, and the difference is added to the initial-state shift. A defect's cell is aligned with the perfect one on the levels of the half of the atoms that lie furthest from the defect. The atoms described are any hydroxyl's O, the nearest metal to any H on metal and, where electrons are trapped, the nearby metal or pair of metals whose spheres gain most s electrons in r²SCAN. Beside an H, those must also match the metals that hold the electrons in our DFT code. If that leaves no O or no metal, the most changed one is added, which is that within 4 Å whose 1s level the defect moves most, up or down. In, Ga and Zn count as bonded to O within 2.65, 2.35 and 2.5 Å, and to H within 2.45, 2.2 and 2.25, and H to O within 1.3.", "film's_making": "The film is modelled by 8 cubic, periodic and stoichiometric cells of 174 atoms, with no surface and no hydrogen of their own. A learned potential cooled each from a melt, at 10 K/ps from 1,900 to 700 K, at no pressure. r²SCAN relaxed the cells to zero pressure, though a cube keeps a shear stress of about 1 GPa, and aged them: it put a vacancy (neutral, and +2) or a proton at each O, or a hydride beside each metal atom, relaxed, undid that and relaxed again, and kept any form that was over 0.04 eV lower with no O–O or metal–metal bond. A wider search can still find lower ones. A sputtered or ALD film isn't made so, and its structure may differ.", "known_errors": "An initial-state shift can have the wrong sign beside a defect: in our first 450 or so defects, r²SCAN's hole added 0.4 to 1.0 eV at a hydroxyl, and took 0.3 to 1.0 eV from a metal with trapped electrons, 0.2 ± 0.1 from a hydride's metal and 0.1 ± 0.2 from an O beside a vacancy. Beside a charged defect that was alone, with no free carriers, the shifts would be roughly 0.2 eV higher for each positive charge and lower for each negative one, which can be 100% of them, and that isn't added. The few drawn atoms leave the zero of the shifts with a hole unsure by about 0.04 eV, or 8% of a shift of 0.5 eV. In five defects' cells, a cutoff of 600 eV or four k-points moved r²SCAN's shifts by at most 0.01 eV, or 2% of their mean size. Between gases, such shifts were within about 5% of those of PySCF with all electrons, though each metal had only two or three gases. No larger cell was tried, and no second code has repeated a film.", "lab_check": "Against hydroxyls' measured O 1s shifts in eight crystalline hydroxides and oxyhydroxides, r²SCAN's were 14% (0.16 eV) off on average, mostly too small, which passes our bar of 25%. LAK's and HSE06's were 12% off. In amorphous InGaZnO₄, ZnGa₂O₄ and ZnAl₂O₄, seven separations of O 1s from a metal's line, less the same in that metal's own oxide, were 92% (0.23 eV) off in r²SCAN, which misses that bar, though the sources themselves scatter by 0.1 to 0.3 eV. The shifts of metal–metal bonds in GaSe and InSe had the right sign and were 33% too small, but are too few for a test. No shift at a vacancy or a hydride was checked.", "series": "XPS shifts: single H atoms in oxygen vacancies in amorphous In–Ga–Zn oxide (In:Ga:Zn = 2:3:1)", "cell": {"name": "cell 1, site 82", "atoms_with_no_defect": "In24 Ga36 Zn12 O102", "side_Å": 13.03, "film's_density_g/cm³": 5.81}, "charge": "−1", "hydrogen_is": "H on metal", "metals_about_the_vacant_site_in_the_perfect_film": "In2GaZn", "atoms_within_4_Å_of_the_defect_or_described_below,_by_their_numbers_in_this_cell,_xyz_in_Å": "the vacant site: -1.51 2.92 -0.86; H 173: 0.00 0.00 0.00; In 1: -0.37 3.55 -0.05; Ga 30: 1.10 0.59 1.03; In 5: -3.19 2.74 -0.20; In 14: -2.01 -0.43 -0.32; Zn 63: 1.54 -1.39 -1.45; In 8: -2.23 4.83 -2.47; O 96: 1.80 0.40 -1.85; O 89: 0.98 3.11 -1.66; O 142: -3.73 3.34 -2.19; O 123: -1.93 0.14 1.81; O 132: -0.46 5.35 -1.44; O 108: -1.47 0.29 -2.30; O 156: -1.44 3.05 -3.64; O 102: -1.26 -2.36 -0.88; In 23: 0.18 1.52 -2.65; O 88: 0.84 2.38 1.31; O 90: 1.04 -0.42 2.63; O 101: 2.83 -0.04 0.79; O 167: -3.78 0.72 -0.46; O 172: -0.74 5.15 1.35; O 117: -3.23 3.32 1.96; Ga 40: -3.29 2.40 -3.72; O 105: 1.97 -2.88 -0.33; O 150: -0.88 -2.81 2.00; In 0: -0.87 -1.08 3.28; O 147: -3.00 6.37 -1.35; O 83: 0.74 -2.31 -2.97; Ga 59: -1.97 4.58 2.58; Ga 52: -2.06 -3.21 0.60; In 20: 1.60 5.14 -1.96", "about_this_form": ["A wider search in r²SCAN has since found a lower form at this site and charge.", "Its H is bonded as at charge +1, and metals nearby trap the two further electrons. Except in Ga-rich films with no In, such forms nearly always lie over their site's form at +1 in HSE06, even with the Fermi level at the conduction edge."], "atoms": [{"line": "O 1s of atom 108", "is": "the most changed O within 4 Å", "neighbours_(and_how_many_O_each_metal_has)": "Ga at 1.85 Å (4 O), In at 2.09 Å (5 O), In at 2.17 Å (5 O)", "from_the_defect_Å": 2.74, "in_the_perfect_film": "Ga at 1.80 Å (4 O), In at 2.08 Å (6 O), In at 2.18 Å (6 O)", "moved_from_there_Å": 0.48, "initial-state_shift_in_r²SCAN_eV": 0.45, "of_which_the_change_from_the_perfect_film_eV": 0.72, "shift_with_the_hole_eV": {"r²SCAN": 0.32, "LAK": 0.35, "HSE06": 0.35}}, {"line": "Ga 2p of atom 30", "is": "the nearest metal to an H on metal", "neighbours": "O at 1.83, 1.86 and 1.89 Å; H at 1.62 Å; nearest metal Ga at 2.81 Å", "from_the_defect_Å": 1.62, "in_the_perfect_film": "O at 1.80, 1.84, 1.86 and 1.90 Å; nearest metal Zn at 2.79 Å", "moved_from_there_Å": 0.32, "initial-state_shift_in_r²SCAN_eV": 0.07, "of_which_the_change_from_the_perfect_film_eV": 0.24, "shift_with_the_hole_eV": {"r²SCAN": -0.2, "LAK": -0.2, "HSE06": -0.22}}, {"line": "In 3d of atom 5", "is": "a metal with a share of the trapped electrons", "neighbours": "O at 2.12, 2.15, 2.23 and 2.42 Å; nearest metal In at 2.95 Å", "from_the_defect_Å": 1.82, "in_the_perfect_film": "O at 2.08, 2.08, 2.12, 2.13 and 2.22 Å; nearest metal In at 3.14 Å", "moved_from_there_Å": 0.29, "s_electrons_gained_in_r²SCAN": 0.12, "initial-state_shift_in_r²SCAN_eV": 0.72, "of_which_the_change_from_the_perfect_film_eV": 0.52, "shift_with_the_hole_eV": {"r²SCAN": 0.21, "LAK": 0.22, "HSE06": 0.22}}, {"line": "In 3d of atom 1", "is": "a metal with a share of the trapped electrons", "neighbours": "O at 2.14, 2.16, 2.17 and 2.28 Å; nearest metal In at 2.95 Å", "from_the_defect_Å": 1.53, "in_the_perfect_film": "O at 2.07, 2.10, 2.14, 2.18, 2.27 and 2.29 Å; nearest metal In at 2.93 Å", "moved_from_there_Å": 0.56, "s_electrons_gained_in_r²SCAN": 0.09, "initial-state_shift_in_r²SCAN_eV": 0.23, "of_which_the_change_from_the_perfect_film_eV": 0.62, "shift_with_the_hole_eV": {"r²SCAN": -0.29, "LAK": -0.3, "HSE06": -0.31}}], "other_atoms_within_4_Å": {"columns": "the atom (and its neighbours), its distance from the defect in Å, its initial-state shift in r²SCAN, and the change in that from the perfect film, in eV", "rows": ["In 14 (5 O and 1 H, was 6 O) 2.08 0.92 0.76", "Zn 63 (3 O, was 4 O) 2.53 0.47 0.19", "In 8 (5 O, was 6 O) 2.60 0.12 0.38", "O 96 (In2Zn, was In2GaZn) 2.61 -0.55 -0.49", "O 89 (In3) 2.62 -0.54 0.20", "O 142 (In2Ga) 2.63 0.08 0.31", "O 123 (In3Zn) 2.65 0.07 0.28", "O 132 (In3Zn) 2.71 -0.39 0.21", "O 156 (In3Ga) 2.79 0.46 0.17", "O 102 (InGa2) 2.82 0.08 0.12", "In 23 (5 O, was 6 O) 2.83 0.12 0.23", "O 88 (InGaZn) 2.84 -0.05 -0.07", "O 90 (InGa2) 2.86 0.01 -0.53", "O 101 (In2Ga2, was InGaZn) 2.94 -0.28 0.18", "O 167 (In2Ga) 3.19 0.25 0.18", "O 172 (In2Ga, was In2GaZn) 3.23 -0.09 -0.10", "O 117 (In2Ga2, was In2Ga) 3.32 0.15 0.23", "Ga 40 (4 O) 3.42 0.45 0.12", "O 105 (In2Zn2) 3.50 0.30 -0.03", "O 150 (In2GaZn) 3.56 0.45 0.11", "In 0 (6 O, was 5 O) 3.56 -0.03 0.01", "O 147 (InGaZn) 3.79 -0.98 0.05", "O 83 (InGaZn) 3.83 -0.03 -0.20", "Ga 59 (4 O) 3.84 0.15 0.17", "Ga 52 (4 O) 3.86 -0.17 0.15", "In 20 (6 O) 3.97 -0.15 0.02"]}, "initial-state_shifts_in_r²SCAN_of_the_cell's_101_O": {"mean_change_from_the_perfect_film_of_the_18_within_4_Å_eV": 0.07, "greatest_eV": {"here": 0.9, "at_the_same_sites_in_the_perfect_film": 1.22}, "number_over_+0.8_eV": {"here": 2, "at_the_same_sites_in_the_perfect_film": 3}}, "rough_addition_to_the_shifts_beside_the_defect_if_it_were_alone,_with_no_background_or_free_carriers,_as_a_point_charge_in_the_film's_calculated_static_permittivity_eV": -0.2, "mean_seconds_for_one_hole_on_16_vCPUs,_with_the_last_two_starting_from_r²SCAN's_orbitals": {"the start in PBEsol": 216, "r²SCAN": 354, "LAK": 449, "HSE06": 2512}, "run_times": ["r²SCAN ground state, with core levels and field gradients, in VASP, 2 runs (174 atoms): 530 to 798 s each on 16 vCPUs (AMD EPYC).", "single points with a core hole in r²SCAN, then LAK, then HSE06, in VASP, 4 runs (174 atoms): 2,492 to 4,668 s each on 16 vCPUs (AMD EPYC, Intel Xeon).", "LAK ground state, with core levels and field gradients, in VASP (174 atoms): 1,176 s on 16 vCPUs (Intel Xeon).", "HSE06 ground state, with core levels and field gradients, in VASP (174 atoms): 4,948 s on 16 vCPUs (Intel Xeon)."]}